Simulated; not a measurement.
{"formula": "CaCoIrSi2", "space_group": "I-4m2", "property": "electron–phonon coupling and superconductivity", "method": {"name": "Harmonic phonons and their coupling to the electrons by linear response in r²SCAN, without spin–orbit coupling, and then the isotropic Eliashberg equations, with an assumed μ* of 0.13, the conventional value (arXiv:cond-mat/9604124), which we take at the phonons' root mean square energy", "program": "dft", "known_error": "In our tests on 39 superconductors it gave 0.3 to 5.5 times the measured transition temperature, and typically 1.3 times, on 20 its λ was typically 1.5 times the value inferred from experiment, and a few metals that hardly superconduct, or don't, got transitions of up to 12 K."}, "notes": ["The mesh of phonons stands for a supercell 11 Å wide. The electrons' smearing of 0.4 eV, with which the phonons were calculated, can hide a weak charge-density wave. For the sums over the Fermi surface, the phonons and their coupling were interpolated onto a much denser mesh.", "Spin–orbit coupling is left out, which may matter with Ir.", "A transition temperature of zero means that none was found down to 0.1 K."], "values": {"electron_phonon_coupling_lambda": 0.2, "lambda_by_the_element_that_moves": {"Ca": 0.03, "Co": 0.04, "Ir": 0.06, "Si": 0.07}, "three_lowest_branches_share_of_lambda_percent": 32, "most_strongly_coupled_share_of_the_zone_that_gives_half_of_lambda_percent": 43, "superconducting_temperature_K": 0.0, "superconducting_temperature_at_other_mu_star_K": {"0.10": 0, "0.16": 0}, "superconducting_temperature_anisotropic_K": 0.0, "sommerfeld_coefficient_with_phonon_enhancement_mJ_per_K2_per_mol_of_formula_units": 4.1, "states_of_both_spins_at_fermi_level_per_eV_per_atom": 0.29, "plasma_energy_eV": 4.3, "root_mean_square_fermi_speed_1e6_m_per_s": 0.62, "coupling_weighted_logarithmic_mean_phonon_energy_meV": 25, "coupling_weighted_root_mean_square_phonon_energy_meV": 31, "lambda_times_mean_square_phonon_energy_meV2": 190, "phonon_energy_below_which_half_of_lambda_lies_meV": 24, "highest_phonon_energy_meV": 56}, "structure": {"cell": {"a": 3.979, "c": 9.986}, "sites": [["Ca", "2a", 0, 0, 0], ["Co", "2c", 0, 0.5, 0.25], ["Ir", "2d", 0, 0.5, 0.75], ["Si", "4e", 0, 0, 0.3717]], "relaxed_in": "r²SCAN", "starting_structure": "a calculated one from the Open Quantum Materials Database"}, "ground_state": {"method": "r²SCAN", "program": "dft", "energy_above_hull_meV_per_atom": 0, "magnetic_order": "none"}, "notes_on_the_results": {"notes": ["With an eighth of the points on the mesh for the Fermi surface, λ comes out within 1%. The full mesh's density of states is within 3% of the converged one. The phonons' own mesh wasn't refined. At q = (0.5, 0, 0.5) in the reciprocal axes of the cell that is given, where a distortion would double the primitive cell, the phonons are merely interpolated, so an instability there could be missed."]}, "run_times": {"this_property": ["r²SCAN single point, 2 runs (5 atoms): 7 s (128 k-points) and 33 s (1,125 k-points) on 4 vCPUs (Intel Xeon).", "r²SCAN relaxation (5 atoms, 512 k-points, 3 steps): 8 s on 4 vCPUs (Intel Xeon).", "r²SCAN DFPT electron–phonon coupling with its ground state, Boltzmann resistivity and Eliashberg equations (5 atoms, 432 k-points, 16-point q-mesh, 8,192-point fine k- and q-mesh): 29 min on 16 vCPUs (AMD EPYC).", "Together these used 7.7 vCPU-hours."]}}